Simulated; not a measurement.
{"formula": "AmV(PO4)2", "space_group": "C2/m", "property": "electric field gradients and quadrupole couplings", "method": {"name": "r²SCAN+U (U = 1 eV on V)", "program": "dft", "known_error": "In our tests on 74 crystals, none a known magnet or with a U, 83 quadrupole couplings lay typically 10% from the measured ones, but small ones can be far off, and in four salts with nearly degenerate d orbitals Fe's Mössbauer splittings were mostly 1.6 to 3 times too large."}, "notes": ["The gradients are for atoms at rest. Vzz is the tensor's principal value of largest size. A coupling is the size of eQVzz/h, for the isotope's tabulated quadrupole moment Q (Stone, IAEA, INDC(NDS)-0833, 2021). A site's number counts its element's sites in the structure's order.", "Spin–orbit coupling is left out, which can move the gradients at and beside Am. In our tests it moved some heavy elements' by next to nothing, and Bi's in Bi₂Se₃ by over half.", "The gradients are those of the magnetic state, whose order, uneven filling of the orbitals or slight distortion can give a site a gradient or an asymmetry that the structure's symmetry forbids. Where it makes a site's atoms differ, the largest is given. An NQR line leaves out the hyperfine field of that order, which would split it.", "The remaining notes are on the crystal's structure and ground state.", "Nearly all the compounds of Am from which the hull is built are copies of like elements' compounds, so a missing competing phase is likelier than usual.", "A partly filled 5f shell has several states in r²SCAN, and a calculation can end in one that is up to 0.1 eV per atom above the lowest, with another gap and another ranking of the magnetic orders. In our tests against measurement, r²SCAN bound trivalent americium too weakly, by about 0.8 eV for each Am atom, and tetravalent by 0.4. So it can make americium divalent where it really isn't.", "The ground state's moments on americium are the spins alone, without the orbital moments that spin–orbit coupling brings. In trivalent americium, the usual kind, the orbital moment cancels the spin, so americium may really have no moment.", "r²SCAN puts the filled 5f levels of americium too high and the empty ones too low, so the real gap may be much wider than r²SCAN's, as it was by 1.5 to 2 eV in our tests of three dioxides.", "r²SCAN+U can choose the wrong magnetic order, or give one to a crystal that really has none."], "caution": "The crystal's structure or ground state is in some doubt; see the notes after the results.", "structure": {"cell": {"a": 7.937, "b": 5.226, "c": 7.126, "beta": 94.18}, "sites": [["Am", "2a", 0, 0, 0], ["V", "2c", 0, 0, 0.5], ["P", "4i", 0.3679, 0, 0.7278], ["O", "4i", 0.2395, 0, 0.56], ["O", "4i", 0.2991, 0, 0.9228], ["O", "8j", 0.0214, 0.2556, 0.2831]], "relaxed_in": "r²SCAN+U (U = 1 eV on V)", "starting_structure": "a guess, made by putting other elements into another crystal's structure, with its cell estimated from like compounds, by learned potentials and a fit to DFT's volumes"}, "values": {"sites": {"Am": {"Vzz_1e21_V_per_m2": null}, "V": {"Vzz_1e21_V_per_m2": 7.96, "asymmetry": 0.49, "Vzz_axis": "along b", "isotope": "51V", "quadrupole_coupling_size_MHz": 10.0, "highest_NQR_line_MHz": 2.09}, "P": {"Vzz_1e21_V_per_m2": -1.66, "asymmetry": 0.26}, "O1": {"Vzz_1e21_V_per_m2": 9.08, "asymmetry": 0.12, "isotope": "17O", "quadrupole_coupling_size_MHz": 5.62, "highest_NQR_line_MHz": 1.68}, "O2": {"Vzz_1e21_V_per_m2": 7.58, "asymmetry": 0.18, "isotope": "17O", "quadrupole_coupling_size_MHz": 4.69, "highest_NQR_line_MHz": 1.4}, "O3": {"Vzz_1e21_V_per_m2": 8.57, "asymmetry": 0.45, "isotope": "17O", "quadrupole_coupling_size_MHz": 5.3, "highest_NQR_line_MHz": 1.53}}}, "ground_state": {"method": "r²SCAN+U", "program": "dft", "energy_above_hull_meV_per_atom": 22, "magnetic_order": "antiferromagnetic"}, "notes_on_the_results": {"notes": ["In 10²¹ V/m², Vzz comes out as −46.8 (asymmetry 0.70) at Am. That isn't given as a value, since the f shell may be partly filled, and this calculation can't be relied on for which of its orbitals are filled.", "By Löwdin's projections, V's d orbitals hold 3.17 electrons, and dxy + dx²−y² − (dxz + dyz)/2 − dz² is +0.25, with z along the axis of Vzz. These counts move charge from anions to cations, so they compare only between sites with like neighbours, and to about 0.03 electron. A positive imbalance makes Vzz more positive, but uneven p orbitals, which aren't counted, often outweigh it.", "The remaining notes are on the crystal's structure and ground state.", "In its magnetic order, a distortion strains the crystal by up to 0.2%, which is averaged out in the structure that is given.", "The electrons with a U may settle in several states, and this is the lowest that a search found in this cell."]}, "run_times": {"this_property": ["r²SCAN+U single point with electric field gradients (24 atoms, 144 k-points, spin-polarised): 70 s on 16 vCPUs (Intel Xeon).", "r²SCAN+U single point (24 atoms, 144 k-points, spin-polarised): 1.9 min on 16 vCPUs (Intel Xeon).", "Together these used 48 vCPU-minutes."]}}